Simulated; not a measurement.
{"formula": "ScZr2Ti", "space_group": "Pmmn", "property": "plasma frequency and Fermi velocity", "method": {"name": "r²SCAN", "program": "The DFT code and BoltzTraP2 26.3.1", "known_error": "In our tests on 28 metals, its plasma frequencies missed the measured ones by 13% in the median and were mostly too high, most of all in the magnets Fe and FeSn, at 1.7 and 2.6 times the measured."}, "notes": ["BoltzTraP2 interpolated the bands from 8816 irreducible k-points. The sums over the Fermi surface are at 300 K, without spin–orbit coupling. The plasma frequency is Drude's, unscreened. All electrons are taken to have one mean free path λ, which isn't calculated. Correlations that make electrons heavier are left out.", "These are the figures of the magnetic order that is given, and can change much with that order."], "caution": "The crystal's structure or ground state is in some doubt; see the notes after the results.", "structure": {"origin_choice": 2, "cell": {"a": 3.083, "b": 4.902, "c": 11.696}, "sites": [["Sc", "2a", 0.25, 0.25, 0.0677], ["Zr", "2a", 0.25, 0.25, 0.3267], ["Zr", "2a", 0.25, 0.25, 0.7903], ["Ti", "2b", 0.25, 0.75, 0.4522]], "relaxed_in": "r²SCAN", "starting_structure": "a calculated one from the Alexandria database"}, "values": {"plasma_frequency_eV": 2.07, "rms_fermi_velocity_1e5_m_per_s": 1.81, "resistivity_times_mean_free_path_1e-16_ohm_m2": 22.8, "lowest_plasma_frequency_eV": 1.6, "highest_plasma_frequency_eV": 2.36, "resistivity_times_mean_free_path_along_best_axis_1e-16_ohm_m2": 18.5, "resistivity_times_mean_free_path_along_worst_axis_1e-16_ohm_m2": 34.1}, "ground_state": {"method": "r²SCAN", "program": "dft", "energy_above_hull_meV_per_atom": 100, "magnetic_order": "antiferromagnetic", "kind_of_order_is_decided_in_this_method": false}, "notes_on_the_results": {"notes": ["The plasma frequency is 2.36 eV along a, 2.17 along b and 1.60 along c, with a root mean square of 2.07. On their own k-mesh, these sums have 1.11 states per eV and atom at the Fermi level.", "The resistivity times λ is 18.5 × 10⁻¹⁶ Ω m² along a, 20.7 along b and 34.1 along c, with a harmonic mean of 22.8.", "The remaining notes are on the crystal's structure and ground state.", "The magnetic order is undecided, since the lowest states are too close to rank with confidence. DFT often gives a metal weak moments that the real one lacks, so this one's may not be real.", "In its magnetic order, a distortion shifts atoms by up to 0.01 Å, which is averaged out in the structure that is given."]}, "run_times": {"this_property": ["r²SCAN single point with band energies, 36 runs (16 atoms, 252 k-points, spin-polarised): from 65 s (bands at 64 k-points) to 2.1 min (bands at 490 k-points) on 16 vCPUs (AMD EPYC), summing to 59 min.", "BoltzTraP2, band interpolation and Boltzmann transport, 5 runs (16 atoms): from 8 s (34 bands, 64 irreducible k-points) to 78 s (36 bands, 3,132 irreducible k-points) on 4 vCPUs (AMD EPYC), summing to 2.0 min.", "BoltzTraP2, band interpolation and Boltzmann transport (16 atoms, 36 bands, 8,816 irreducible k-points): 3.5 min on 32 vCPUs (AMD EPYC).", "Together these used 18 vCPU-hours."]}}